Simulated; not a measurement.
{"formula": "Fe10GaB3", "space_group": "Fm-3m", "property": "magnetocrystalline anisotropy and orbital moments", "method": {"name": "r²SCAN with spin–orbit coupling, by second variation with a local stand-in for r²SCAN's exchange–correlation kernel in the spins' response", "program": "dft", "known_error": "We haven't tested its orbital moments against measurements."}, "notes": ["Orbital moments are means over a site's atoms, within atomic spheres, in second variation, and positive where parallel to the atom's spin.", "The finest k-mesh has 125 points, with 167 empty bands and a smearing of 0.1 eV.", "An element's sites are numbered as they come in the structure.", "The remaining notes are on the crystal's structure and ground state.", "r²SCAN puts the magnetic metals Cr, Fe and Co too low in energy beside many of their compounds, so one that has been made can seem unstable, most of all where that element is among its competing phases.", "r²SCAN can give a metal moments that are too large, or that the real one lacks, and can choose the wrong order."], "values": {"anisotropy_constant_MJ_per_m3": null, "spin_magnetisation_T": 1.83, "orbital_moments_μB": {"spins along a": {"Fe1": 0.05, "Fe2": 0.05}}}, "structure": {"cell": {"a": 10.64}, "sites": [["Fe", "32f", 0.3849, 0.3849, 0.3849], ["Fe", "48h", 0, 0.169, 0.169], ["Ga", "8c", 0.25, 0.25, 0.25], ["B", "24e", 0.2741, 0, 0]], "relaxed_in": "r²SCAN", "starting_structure": "a calculated one from the Alexandria database"}, "ground_state": {"method": "r²SCAN", "program": "dft", "energy_above_hull_meV_per_atom": 103, "magnetic_order": "ferromagnetic"}, "notes_on_the_results": {"notes": ["Spin–orbit coupling is added to the collinear state by second variation. In r²SCAN the spin moments within atomic spheres are Fe1 2.26, Fe2 2.58, Ga −0.08, B −0.22 μB.", "The crystal and its order are cubic, so to second order in the coupling no direction is favoured. The fourth-order constant that is left isn't calculated. In a metal it is usually some hundredths of a MJ/m³, but can be much more where an atom has a large orbital moment."]}, "run_times": {"this_property": ["r²SCAN single point with force-theorem magnetic anisotropy (28 atoms, 5×5×5 k-mesh, spin-polarised): 87 s on 16 vCPUs (Intel Xeon)."]}}